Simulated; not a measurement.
{"formula": "Sr2LaSe3", "space_group": "C2/m", "property": "plasma frequency and Fermi velocity", "method": {"name": "r²SCAN+rVV10", "program": "The DFT code and BoltzTraP2 26.3.1", "known_error": "In our tests on 28 metals, its plasma frequencies missed the measured ones by 13% in the median and were mostly too high, most of all in the magnets Fe and FeSn, at 1.7 and 2.6 times the measured."}, "notes": ["BoltzTraP2 interpolated the bands from 165 irreducible k-points. The sums over the Fermi surface are at 300 K, without spin–orbit coupling. The plasma frequency is Drude's, unscreened. All electrons are taken to have one mean free path λ, which isn't calculated. Correlations that make electrons heavier are left out."], "values": {"plasma_frequency_eV": 3.25, "rms_fermi_velocity_1e5_m_per_s": 5.93, "resistivity_times_mean_free_path_1e-16_ohm_m2": 28.2, "lowest_plasma_frequency_eV": 3.0, "highest_plasma_frequency_eV": 3.42, "resistivity_times_mean_free_path_along_best_axis_1e-16_ohm_m2": 25.9, "resistivity_times_mean_free_path_along_worst_axis_1e-16_ohm_m2": 31.9}, "structure": {"cell": {"a": 7.541, "b": 13.072, "c": 7.572, "beta": 109.4}, "sites": [["Sr", "2a", 0, 0, 0], ["Sr", "2d", 0, 0.5, 0.5], ["Sr", "4g", 0, 0.3342, 0], ["La", "4h", 0, 0.1668, 0.5], ["Se", "4i", 0.2456, 0, 0.7458], ["Se", "8j", 0.2497, 0.168, 0.2532]], "relaxed_in": "r²SCAN+rVV10", "starting_structure": "a calculated one from the Alexandria database"}, "ground_state": {"method": "r²SCAN+rVV10", "program": "dft", "energy_above_hull_meV_per_atom": 46, "magnetic_order": "none"}, "notes_on_the_results": {"notes": ["The plasma frequency is 3.42 eV along b, 3.32 at 12° from [10−1] and 3.00 at 12° from [101], with a root mean square of 3.25. On their own k-mesh, these sums have 0.34 states per eV and atom at the Fermi level.", "The resistivity times λ is 25.9 × 10⁻¹⁶ Ω m² along b, 27.5 at 20° from a and 31.9 at 20° from the normal to the ab plane, with a harmonic mean of 28.2."]}, "run_times": {"this_property": ["r²SCAN+rVV10 single point with band energies, 3 runs (12 atoms, 135 k-points): from 19 s (bands at 68 k-points) to 55 s (bands at 165 k-points) on 16 vCPUs, summing to 94 s.", "BoltzTraP2, band interpolation and Boltzmann transport, 2 runs (12 atoms): 3 s (5 bands, 68 irreducible k-points) and 3 s (4 bands, 165 irreducible k-points) on 4 vCPUs (AMD EPYC).", "Together these used 25 vCPU-minutes."]}}